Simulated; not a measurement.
{"material": "amorphous Hf₅₇Al₃₁Ti₆Zr₆ oxide", "nominal_atomic_percent": {"Al": 10.9, "Hf": 20.04, "O": 64.85, "Ti": 2.11, "Zr": 2.11}, "how_its_cells_were_made": "The learned potential PET-MAD-S 1.6 cooled 6 melts of about 100 atoms (starting temperature 4200 to 4400 K) at 92 to 98 K/ps, with its pressure corrected to DFT's, to 45% of their starting temperature, and then to 300 K in a few ps. VASP, in r²SCAN+rVV10 without spin, then relaxed each glass's atoms and volume at 0 K. Springs kept the hot anions from pairing. So fast a quench leaves more disorder than a real glass has, and the composition may really crystallise or unmix.", "cell": "Number 2 of 6. One cell's values scatter about the glass's.", "atoms_in_the_cell": {"Al": 12, "Hf": 20, "O": 66, "Ti": 2, "Zr": 2}, "structure": {"method": "A learned potential's quench, last relaxed in r²SCAN+rVV10 by our DFT code.", "cubic_cell_side_angstrom": 10.803, "positions_angstrom": {"Al": [[5.05, 7.31, 7.12], [4.59, 7.85, 9.99], [2.05, 2.83, 0.87], [2.42, 8.22, 5.48], [0.17, 6.12, 5.35], [9.55, 4.87, 10.5], [3.45, 5.62, 8.5], [0.46, 7.03, 9.04], [6.32, 1.3, 9.97], [8.01, 10.56, 5.43], [10.43, 8.91, 6.68], [0.04, 7.16, 1.23]], "Hf": [[10.0, 2.3, 3.24], [9.25, 10.16, 2.09], [0.74, 9.85, 9.96], [1.16, 4.87, 2.6], [4.73, 10.61, 5.96], [9.23, 1.44, 9.71], [1.65, 0.03, 4.42], [7.5, 2.6, 6.43], [3.89, 0.07, 0.25], [4.49, 5.47, 1.16], [0.76, 4.13, 8.54], [6.99, 2.75, 1.66], [4.31, 2.75, 3.87], [6.14, 10.49, 2.64], [6.34, 5.21, 9.36], [2.91, 8.31, 2.02], [8.0, 5.44, 4.06], [7.67, 7.5, 0.81], [1.61, 3.69, 5.36], [10.46, 1.26, 6.69]], "O": [[10.67, 4.08, 4.04], [7.99, 5.55, 10.47], [2.65, 4.51, 1.19], [0.76, 7.68, 5.98], [6.36, 3.47, 8.01], [10.69, 0.43, 8.57], [4.47, 9.65, 1.8], [1.67, 5.66, 4.48], [4.94, 4.46, 3.0], [0.41, 4.85, 6.6], [9.02, 2.21, 7.78], [3.4, 1.01, 4.46], [2.38, 3.35, 3.47], [10.42, 5.46, 1.11], [4.08, 1.71, 6.93], [0.02, 0.21, 3.08], [2.08, 9.75, 0.81], [7.34, 9.41, 1.41], [4.39, 5.09, 9.87], [2.81, 9.84, 6.11], [5.32, 9.86, 4.31], [5.97, 4.17, 0.64], [4.89, 5.45, 7.34], [4.62, 1.5, 9.54], [7.59, 2.45, 10.48], [3.01, 3.92, 7.87], [10.11, 3.3, 9.92], [6.2, 6.09, 4.89], [5.85, 6.89, 0.08], [9.46, 6.57, 4.66], [0.26, 10.32, 5.87], [5.88, 0.85, 0.81], [9.57, 8.19, 1.7], [1.84, 2.88, 9.91], [2.14, 8.94, 3.84], [8.32, 3.68, 2.86], [5.28, 9.46, 9.81], [5.56, 9.02, 6.96], [0.68, 1.87, 4.91], [8.58, 1.32, 1.99], [5.92, 1.74, 3.1], [3.82, 7.18, 5.68], [0.23, 8.6, 8.3], [10.18, 5.66, 9.04], [3.83, 7.41, 8.46], [1.76, 5.88, 8.85], [8.21, 4.14, 5.61], [3.17, 1.59, 1.28], [6.48, 7.04, 8.3], [4.18, 6.84, 2.85], [7.52, 0.31, 9.13], [0.48, 2.89, 1.77], [8.93, 1.37, 5.25], [7.43, 6.38, 2.39], [8.7, 9.45, 6.7], [1.17, 2.46, 7.27], [6.68, 0.59, 6.24], [0.58, 7.86, 10.56], [1.38, 6.92, 2.26], [7.99, 10.11, 3.76], [3.43, 7.27, 0.39], [5.71, 3.0, 5.44], [10.06, 10.76, 0.19], [8.29, 8.34, 9.79], [2.48, 10.78, 9.38], [3.67, 4.22, 5.35]], "Ti": [[4.54, 5.88, 4.39], [4.72, 3.61, 6.9]], "Zr": [[7.11, 9.13, 8.52], [2.89, 1.76, 8.54]]}}, "density": {"method": "The volume that VASP's r²SCAN+rVV10 gave after the learned potential's quench.", "known_error": "It was 4% from the measured density (root mean square) in 45 oxide glasses and dense films.", "g_per_cm3": 6.89}, "thermal_conductivity": {"method": "Calculated by the harmonic theory of Allen and Feldman, in r²SCAN+rVV10 without spin, by our plane-wave PAW DFT code. That relaxed the cell's atoms again at its volume, to 0.003 eV/Å, and found its force constants by perturbation theory, at 500 eV and Γ. They were interpolated to 4×4×4 wavevectors, with the long-ranged forces of the Born charges. A mode's diffusivity sums its couplings to the others by the heat flux, and we gave that sum's delta function a Gaussian's standard deviation of 1.2 meV, which is four spacings of the lower half of the modes. The modes have Bose–Einstein statistics, and the structure is frozen at every temperature. Anharmonicity, the long free paths of sound waves, any electrons' heat and a film's interfaces are left out.", "known_error": "It usually reads low, and it failed its check on films. For about 55 bulk oxide glasses at room temperature, it gave a median 0.8 of the measured value, and 0.65 to 1.1 for eight in ten. About a quarter of those were measured as diffusivities, which we multiplied by our own heat capacities. For 19 oxide and nitride films the median was 0.8 too, but that range was 0.5 to 1.6, and it predicted the changes between one laboratory's films no better than assuming none. In–Zn and In–Ga–Zn oxides read 0.45 to 0.75, and no oxide of Hf or Zr could be checked. Other temperatures are nearly unchecked, and the cold values can be much lower still, as Si₃N₄'s was at 100 K.", "at_300_k_w_per_m_k": 0.813, "along_x_y_and_z_at_300_k_w_per_m_k": [0.781, 0.816, 0.841], "by_temperature_w_per_m_k": {"100 K": 0.373, "150 K": 0.532, "200 K": 0.655, "250 K": 0.746, "300 K": 0.813, "400 K": 0.899, "500 K": 0.949, "600 K": 0.979}}, "dielectric_response": {"method": "Perturbation theory in r²SCAN+rVV10 by our DFT code, on a shifted 2×2×2 mesh, with the ions' part from the harmonic modes at Γ. One soft mode can dominate that part in a cell.", "known_error": "These weren't themselves checked against measurements. In 356 oxide cells both constants were a median 2% above those of a method in VASP, whose static constant erred by about 25% against measured oxides. That one was 1.6 to 1.8 times too high for five of nine films with much La or Zr, and only 0.4 to 0.6 of the four highest measured constants, those of Nb₂O₅, SrTa₂O₆, LaLuO₃ and a bismuth borate.", "electronic_dielectric_constant": 3.85, "static_dielectric_constant": 14.5, "mean_born_charges_e": {"Al": 2.91, "Hf": 4.87, "O": -2.29, "Ti": 4.33, "Zr": 4.97}}, "run_times": ["r²SCAN+rVV10 relaxation, perturbation theory with a field and Allen–Feldman sums in our DFT code (102 atoms): 761 s on 16 vCPUs (AMD EPYC)."]}